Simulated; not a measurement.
{"material": "Fm-3m YSb(100) on Fm-3m HoS(100)", "family": "joints between two conductors", "design": {"substrate": "HoS", "film": "YSb", "fit": 1}, "method": "One abrupt interface between two stoichiometric slabs in vacuum, at 0 K, with the film strained to the substrate. Indices are on the axes of each space group's standard setting. Each crystal was relaxed beforehand in r²SCAN+rVV10 in VASP. The learned potential PET-MAD ranked its faces and endings, and with D3 chose the arrangement, and but for magnetic metals and some other magnets set the film's thinning and inner displacements and each slab's far face, which DFT holds as they are. r²SCAN+rVV10 in our DFT code (PAW, 480 eV, dipole correction) relaxed up to 6 Å on each side of the interface, and the same atoms of each slab alone, for up to three pairs of endings. The values are those of the pair with the highest work of separation less the cost of its two cuts, which is the potential's less what the bare slabs gain in DFT.", "check_against_measurements": {"summary": "The works were compared with published values for 30 pairs. The 6 pairs of solid elements, whose values rest on estimated surface energies, were 0.27 J/m² off (root mean square), but the 24 of a metal on a carbide, nitride or boride, mostly measured as liquid drops and then raised by 28% (the median by which the solid metals' calculated surface energies exceed their liquids' measured surface tensions), were 1.3 J/m² too high on average, and their differences hardly beat predicting none (1.15 against 1.26 J/m²). The work functions of 41 faces, nearly all of elements, were 0.31 eV off, and 0.11 eV too low on average. Works between other compounds, and the distance, are unchecked. About a fifth of the library was added after this comparison: most of its magnets, ordered alloys and semimetals, every crystal of over 24 atoms, and those with Pr, Nd or a noble gas.", "properties": {"work of separation": {"bar": "missed, with an error in a change of 1.18 J/m², against a bar of 0.45 and 1.44 for predicting no change", "least_change_taken_as_resolved": "1.45 J/m²"}, "contact potential": {"bar": "missed, with an error in a change of 0.41 eV, against a bar of 0.30 and 0.82 for predicting no change", "least_change_taken_as_resolved": "0.45 eV"}}}, "known_limit": "Where our DFT code holds a lanthanide's 4f shell in the core, it uses pslibrary's PAW files with an added f projector. That projector was set by agreement with VASP, so a repeat in VASP isn't wholly independent.", "warnings": ["The 4f electrons of Ho are held in the core, as for a trivalent atom, by pslibrary's PAW files with an added f projector that was set by agreement with VASP.", "Nothing tests how far the two crystals would react in time, or whether this interface could be grown. Other faces, endings or oxygen contents can give very different values."], "caution": "Some of these results are doubtful; see the notes after them.", "substrate": {"formula": "HoS", "space_group": "Fm-3m", "lattice_lengths_A": [5.457, 5.457, 5.457], "face": "(100)", "cells_in_the_ending": 1, "outer_planes_before_relaxing": "HoS, HoS at 2.7 Å", "on_the_relaxed_bare_face": "each element's outermost atom lies at a depth of 0.0 Å for S and 0.3 Å for Ho", "bare_work_function_eV": 2.36}, "film": {"formula": "YSb", "space_group": "Fm-3m", "lattice_lengths_A": [6.192, 6.192, 6.192], "face": "(100)", "cells_in_the_ending": 1, "outer_planes_before_relaxing": "YSb, YSb at 3.1 Å", "on_the_relaxed_bare_face": "each element's outermost atom lies at a depth of 0.0 Å for Sb and 0.2 Å for Y", "note": "The lattice lengths are the unstrained crystal's, and the bare levels the strained film's.", "bare_work_function_eV": 4.08}, "fit": "4 cells of YSb(100) on 5 of HoS(100), with [01-1] along [01-3], in 74.5 Å² and 82 atoms; the film is strained by −1.5% and −1.5% in the plane and +0.5% along its normal", "values": {"work_of_separation_J_per_m2": 0.85, "shortest_distance_across_A": 3.06, "contact_potential_eV": 1.73}, "standard_errors": {}, "definitions": {"work_of_separation_J_per_m2": "The energy to part the interface into two relaxed slabs, with the film still strained.", "shortest_distance_across_A": "The shortest distance between an atom of the substrate and one of the film.", "contact_potential_eV": "The film's work function less the substrate's, on the bare faces that join."}, "search": ["the learned potential PET-MAD, with D3's dispersion, relaxed 32 placings, and has a work of separation of 0.79 J/m² for this one", "HoS ends, before relaxing and in one cell of its face, in HoS, HoS at 2.7 Å", "YSb ends, before relaxing and in one cell of its face, in YSb, YSb at 3.1 Å", "the potential has no spin, and was given Y in place of Ho"], "other_endings": [], "bonding": "shortest distance across 3.06 Å (Y–S, the film's atom first); contacts within 1.17 times their covalent radii and 0.7 Å of both atoms' shortest: Y–S 1.3 per nm² at 3.06 Å, Sb–Ho 5.4 per nm² at 3.35–3.37 Å, Y–Ho 6.7 per nm² at 3.81–4.02 Å", "structure": {"cell_A": [[3.859, 7.718, 0.0], [-7.718, 3.859, 0.0], [0.0, 0.0, 38.4]], "symbols": "Ho S Ho S Ho S Ho S Ho S Ho S Ho S Ho S Ho S Ho S Ho S Ho S Ho S Ho S Ho S Ho S Ho S Ho S Ho S Ho S Ho S Ho S Ho S Ho S Ho S Y Sb Y Sb Y Sb Y Sb Y Sb Y Sb Y Sb Y Sb Y Sb Y Sb Y Sb Y Sb Y Sb Y Sb Y Sb Y Sb", "substrate_atoms": 50, "positions_from_the_learned_potential_A": [[-3.86, 3.86, 7.56], [-1.93, 5.79, 7.24], [-1.93, 5.79, 10.12], [-3.86, 3.86, 10.19], [-3.86, 3.86, 12.91], [-1.93, 5.79, 12.91], [-1.93, 5.79, 15.75], [-3.86, 3.88, 15.73], [-3.9, 3.91, 18.52], [-1.92, 5.79, 18.65], [-3.86, 7.72, 7.56], [-1.93, 9.65, 7.24], [-1.93, 9.65, 10.12], [-3.86, 7.72, 10.19], [-3.86, 7.72, 12.91], [-1.93, 9.65, 12.91], [-1.92, 9.66, 15.63], [-3.84, 7.72, 15.73], [-3.81, 7.75, 18.52], [-1.88, 9.68, 18.34], [-0.0, 0.0, 7.56], [-5.79, 5.79, 7.24], [-5.79, 5.79, 10.12], [-0.0, 0.0, 10.19], [0.0, 0.0, 12.91], [-5.79, 5.79, 12.91], [-5.8, 5.8, 15.64], [-0.0, 0.0, 15.63], [3.85, 7.72, 18.25], [-5.81, 5.83, 18.35], [-0.0, 3.86, 7.56], [1.93, 5.79, 7.24], [1.93, 5.79, 10.12], [-0.0, 3.86, 10.19], [-0.0, 3.86, 12.91], [1.93, 5.79, 12.91], [1.94, 5.78, 15.64], [-0.02, 3.86, 15.73], [-0.05, 3.82, 18.52], [1.96, 5.74, 18.35], [-0.0, 7.72, 7.56], [-1.93, 1.93, 7.24], [-1.93, 1.93, 10.12], [-0.0, 7.72, 10.19], [-0.0, 7.72, 12.91], [-1.93, 1.93, 12.91], [-1.94, 1.92, 15.64], [-0.0, 7.7, 15.73], [0.04, 7.67, 18.53], [-1.98, 1.9, 18.35], [-0.93, 2.88, 30.88], [-3.82, 1.92, 31.16], [-3.82, 1.91, 27.97], [-0.93, 2.88, 27.89], [-0.92, 2.91, 24.8], [-3.82, 1.92, 24.91], [-3.82, 1.93, 21.96], [-0.87, 2.89, 21.57], [1.0, 6.74, 30.88], [-1.89, 5.77, 31.16], [-1.89, 5.77, 27.97], [1.0, 6.74, 27.89], [0.98, 6.75, 24.79], [-1.89, 5.78, 24.82], [-1.89, 5.78, 21.72], [1.0, 6.81, 21.57], [-4.79, 4.81, 30.88], [-7.68, 3.84, 31.16], [-7.68, 3.84, 27.97], [-4.79, 4.81, 27.89], [-4.76, 4.81, 24.8], [-7.68, 3.85, 24.96], [-7.68, 3.85, 22.07], [-4.79, 4.76, 21.57], [-2.86, 8.67, 30.88], [-5.75, 7.7, 31.16], [-5.75, 7.7, 27.97], [-2.86, 8.67, 27.89], [-2.86, 8.65, 24.79], [-5.75, 7.71, 24.91], [-5.75, 7.72, 21.96], [-2.92, 8.68, 21.57]], "relaxed_positions_A": [[-3.86, 3.86, 7.56], [-1.93, 5.79, 7.24], [-1.93, 5.79, 10.12], [-3.86, 3.86, 10.19], [-3.86, 3.86, 12.91], [-1.93, 5.79, 12.91], [-1.93, 5.79, 15.75], [-3.86, 3.87, 15.67], [-3.9, 3.91, 18.42], [-1.92, 5.79, 18.59], [-3.86, 7.72, 7.56], [-1.93, 9.65, 7.24], [-1.93, 9.65, 10.12], [-3.86, 7.72, 10.19], [-3.86, 7.72, 12.91], [-1.93, 9.65, 12.91], [-1.92, 9.65, 15.65], [-3.85, 7.72, 15.67], [-3.8, 7.76, 18.42], [-1.88, 9.67, 18.35], [-0.0, 0.0, 7.56], [-5.79, 5.79, 7.24], [-5.79, 5.79, 10.12], [-0.0, 0.0, 10.19], [0.0, 0.0, 12.91], [-5.79, 5.79, 12.91], [-5.8, 5.8, 15.66], [0.0, 0.0, 15.59], [3.85, 7.72, 18.21], [-5.81, 5.83, 18.35], [-0.0, 3.86, 7.56], [1.93, 5.79, 7.24], [1.93, 5.79, 10.12], [-0.0, 3.86, 10.19], [0.0, 3.86, 12.91], [1.93, 5.79, 12.91], [1.94, 5.77, 15.65], [-0.01, 3.86, 15.67], [-0.05, 3.81, 18.42], [1.96, 5.74, 18.35], [-0.0, 7.72, 7.56], [-1.93, 1.93, 7.24], [-1.93, 1.93, 10.12], [-0.0, 7.72, 10.19], [0.0, 7.72, 12.91], [-1.93, 1.93, 12.91], [-1.94, 1.92, 15.66], [0.0, 7.7, 15.67], [0.05, 7.66, 18.42], [-1.98, 1.91, 18.36], [-0.93, 2.89, 30.88], [-3.83, 1.93, 31.15], [-3.82, 1.92, 27.97], [-0.93, 2.89, 27.88], [-0.93, 2.92, 24.8], [-3.82, 1.93, 24.86], [-3.82, 1.93, 21.9], [-0.87, 2.89, 21.53], [1.0, 6.75, 30.88], [-1.9, 5.78, 31.15], [-1.89, 5.78, 27.97], [1.0, 6.75, 27.88], [0.97, 6.75, 24.8], [-1.9, 5.78, 24.77], [-1.9, 5.78, 21.65], [1.0, 6.81, 21.53], [-4.79, 4.82, 30.88], [-7.68, 3.85, 31.15], [-7.68, 3.85, 27.97], [-4.79, 4.82, 27.88], [-4.76, 4.82, 24.8], [-7.68, 3.86, 24.92], [-7.68, 3.85, 22.02], [-4.79, 4.76, 21.54], [-2.86, 8.68, 30.88], [-5.76, 7.71, 31.15], [-5.75, 7.71, 27.97], [-2.86, 8.68, 27.88], [-2.86, 8.65, 24.8], [-5.75, 7.71, 24.86], [-5.75, 7.72, 21.9], [-2.92, 8.68, 21.53]], "largest_force_eV_per_A": 0.028}, "notes_on_the_results": {"warnings": ["YSb has few states at its Fermi level, which its faces, strain or doping can therefore move, and it's calculated without spin–orbit coupling."]}, "run_times": ["structure search with the learned potential PET-MAD and D3 (82 atoms): 64 s on 16 vCPUs (Intel Xeon).", "r²SCAN+rVV10 relaxation of a slab in our DFT code, 3 runs (32 to 82 atoms): 31 to 265 s each on 16 vCPUs (Intel Xeon).", "r²SCAN+rVV10 single point of a slab in our DFT code (82 atoms): 632 s on 60 vCPUs (Intel Xeon).", "r²SCAN+rVV10 single point of a slab in our DFT code, 2 runs (32 to 50 atoms): 160 to 273 s each on 16 vCPUs (Intel Xeon)."]}